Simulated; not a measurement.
{"formula": "MgTi2S4", "space_group": "C2/m", "property": "magnetic moments under pressure", "method": {"name": "r²SCAN, from cells of slightly less and more volume with the shape and atoms relaxed, at 0 K", "program": "dft", "known_error": "In our tests of r²SCAN on three strongly magnetic metals, the net moment's fall with pressure was within 12% of the measured one in two of them, but three times too small in YFe₂, and in 29 crystals whose d ln m/d ln V was 1 or more, another meta-GGA found no magnetic order in half, and typically differed by a factor of two in the rest."}, "notes": ["The remaining notes are on the crystal's structure and ground state.", "Without a U, r²SCAN can turn an insulating sulfide or selenide with moments into a metal, as r²SCAN did GaV₄S₈ in our tests, though most such metals had no gap in HSE06 either.", "r²SCAN can give a metal moments that are too large, or that the real one lacks, and can choose the wrong order."], "caution": "The crystal's structure or ground state is in some doubt; see the notes after the results.", "values": {"log_moment_slope_with_log_volume": 0.32, "hydrostatic_bulk_modulus_GPa": 72.8}, "structure": {"cell": {"a": 13.308, "b": 3.504, "c": 6.077, "beta": 114.9}, "sites": [["Mg", "2a", 0, 0, 0], ["Ti", "4i", 0.2592, 0, 0.2899], ["S", "4i", 0.1225, 0, 0.4588], ["S", "4i", 0.3597, 0, 0.0136]], "relaxed_in": "r²SCAN", "starting_structure": "a calculated one from the Alexandria database"}, "ground_state": {"method": "r²SCAN", "program": "dft", "energy_above_hull_meV_per_atom": 35, "magnetic_order": "ferromagnetic", "kind_of_order_is_decided_in_this_method": false}, "notes_on_the_results": {"notes": ["With 2% less and more volume (steps of 0.02 in ln V), and the shape and atoms relaxed, in the same magnetic order, the pressure changes by +1.52 and −1.40 GPa, which is a bulk modulus of 72.8 GPa. Each 1% of volume changes a by 0.40%, b by 0.31% and c by 0.30%, and the angles too.", "The integral of the spin density's size, which is 0.32 μB per atom, changes by −0.75% when squeezed and by +0.54% when stretched, so d ln m/d ln V is 0.32. The net moment changes by −0.008 and +0.004 μB per formula unit.", "The remaining notes are on the crystal's structure and ground state.", "Learned potentials relaxed some other structures of this formula and put them higher, and DFT didn't calculate them, so one may still be lower.", "The magnetic order is undecided, since the lowest states are too close to rank with confidence."]}, "run_times": {"this_property": ["r²SCAN relaxation in a fixed cell, 7 runs (7 atoms, 648 k-points, spin-polarised): from 16 s (2 steps) to 30 s (4 steps) on 16 vCPUs (AMD EPYC), summing to 2.6 min."]}}